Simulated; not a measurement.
{"formula": "Ca2Al(OH)6I·2H2O", "space_group": "P1", "property": "refractive index and optical absorption", "method": {"name": "r²SCAN+rVV10 by independent particles, moved to HSE06's gap, without excitons, local fields, phonons or spin–orbit coupling", "program": "dft", "known_error": "In our tests on 54 crystals with direct gaps over 1.2 eV, it missed the refractive index measured below the gap by 3% on average, while Abbe numbers were about a quarter too high, and absorption near the edge was often only half the measured."}, "notes": ["Local fields would lower the index and the absorption most for light polarised perpendicular to its layers. In our tests on four layered semiconductors, that index less the one within the layers was 0.2 to 0.6 too high, so a large birefringence may be half the real one, and a small one many times too small or of the wrong sign. If p, d or f levels of I form a band edge, spin–orbit coupling mixes them, which can shrink the spread between polarisations.", "The remaining notes are on the crystal's structure and ground state.", "The gap in r²SCAN+rVV10 is typically 20 to 30% too narrow, by our tests.", "With spin–orbit coupling a gap in r²SCAN+rVV10 is usually too narrow, so it needn't be nearer the real one than the gap without."], "caution": "Some of these results are doubtful; see the notes after them.", "values": {"refractive_index_at_long_wavelengths": 1.62, "electronic_permittivity": 2.62, "refractive_index_at_589_nm": 1.64, "refractive_index_at_589_nm_by_polarisation": {"at 4° from a": 1.63, "at 55° from c": 1.64, "at 35° from c": 1.66}, "birefringence_at_long_wavelengths": 0.033, "birefringence_at_589_nm": 0.034, "abbe_number": 43, "onset_of_direct_absorption_at_1_per_μm_eV": 5.66, "onset_above_band_gap_eV": 0.13, "onset_of_direct_absorption_at_10_per_μm_eV": 6.07, "direct_absorption_at_589_nm_per_μm": 0, "efficiency_of_an_ideal_solar_cell_0.5_μm_thick_by_direct_absorption_percent": 0.0}, "structure": {"cell": {"a": 5.706, "b": 5.743, "c": 9.206, "alpha": 106.55, "beta": 89.55, "gamma": 119.63}, "sites": [["Ca", "1a", 0, 0, 0], ["Ca", "1a", 0.3728, 0.745, 0.1287], ["Al", "1a", 0.687, 0.3732, 0.0645], ["O", "1a", 0.4049, -0.0017, 0.9493], ["O", "1a", 0.4101, 0.3839, 0.1785], ["O", "1a", 0.4767, 0.9119, 0.4055], ["O", "1a", 0.5976, 0.5547, 0.9494], ["O", "1a", 0.7752, 0.1911, 0.1794], ["O", "1a", 0.9193, 0.8167, 0.7231], ["O", "1a", 0.9639, 0.3632, 0.9501], ["O", "1a", 0.9684, 0.749, 0.1799], ["H", "1a", -0.0042, 0.9468, 0.6644], ["H", "1a", 0.4105, 0.9093, 0.8447], ["H", "1a", 0.4104, 0.7744, 0.46], ["H", "1a", 0.4113, 0.3697, 0.2802], ["H", "1a", 0.4389, 0.0573, 0.4627], ["H", "1a", 0.4905, 0.4473, 0.8485], ["H", "1a", 0.7344, 0.677, 0.6695], ["H", "1a", 0.8698, 0.29, 0.2834], ["H", "1a", 0.9495, 0.8362, 0.2818], ["H", "1a", 0.9585, 0.3746, 0.848], ["I", "1a", 0.2256, 0.3639, 0.5642]], "relaxed_in": "r²SCAN+rVV10", "starting_structure": "a calculated one from the Alexandria database"}, "ground_state": {"method": "r²SCAN+rVV10", "program": "dft", "energy_above_hull_meV_per_atom": 0, "magnetic_order": "none"}, "notes_on_the_results": {"notes": ["Every transition is moved up by 0.79 eV, which makes the least direct gap 5.61 eV, as in HSE06. The band gap in HSE06 is 5.52 eV, and without phonons nothing is absorbed between the two.", "The transition across r²SCAN+rVV10's least direct gap, at Γ, is allowed: its Kane energy 2|p|²/m is 1.88 eV, as a mean over polarisations. Another strong transition lies only 0.09 eV higher, and isn't counted.", "Some polarisation reaches 1 per μm at 5.61 eV, and at 5.83 eV all of them do, a spread of 0.21 eV. The first polarisation lies at 7° from a and the last at 11° from c, 88° apart.", "Up to 13 eV, the mean ε₂, smoothed by 0.1 eV, has peaks of 2.2 at 7.6 eV, 4.6 at 8.4 eV and 2.8 at 10.3 eV.", "Spin–orbit coupling, which is left out, narrows the least direct gap by 0.26 eV, and may move the onsets by as much.", "The onsets share the error of HSE06's gap. In our tests on crystals other than halides to which it gave 4 to 6 eV, HSE06 missed 14 measured band gaps by 0.4 eV on average, nearly always too narrow, and 28 edges of absorption by as much, either way."]}, "run_times": {"this_property": ["HSE06 single point with band energies (22 atoms, 24 k-points, bands at 5 k-points): 22 s on 16 vCPUs (Intel Xeon).", "r²SCAN+rVV10 single point with independent-particle optics (22 atoms, 75 k-points, 117 bands, k·p interpolation between the k-points): 51 s on 16 vCPUs (Intel Xeon).", "r²SCAN+rVV10 single point with independent-particle optics (22 atoms, 75 k-points, 1 k-point for the optics, 49 empty bands): 11 s on 16 vCPUs (AMD EPYC).", "Together these used 22 vCPU-minutes."]}}